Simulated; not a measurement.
{"formula": "MgCN2", "space_group": "P6_3/mmc", "property": "point defect", "of": {"defect": "interstitial Li"}, "method": {"name": "HSE06 supercell at one k-point, with the atoms held where r²SCAN left them after a search in PBEsol, and corrected for its size", "program": "VASP 6.6.1, with our DFT code for the band gap and the permittivities, and pydefect 0.10.1 for the correction"}, "notes": ["Charges from +1 to −3 were calculated, in a supercell of 72 atoms whose images lie 9.8 Å apart. There, at one mean-value k-point, away from Γ, VASP relaxed twelve defect structures with PBEsol, and then, with r²SCAN, the best at each charge that the defect held. A relaxation stops, often at its first step in the second functional, once it is predicted to gain under 4 meV more in the first or 8 meV in the second, and that gain is counted. One that runs out of steps may have up to 50 meV left. The size correction (after Kumagai and Oba) uses a static permittivity of 6.0 to 12.1 by axis.", "Only its likeliest places were calculated, so a lower one may have been missed. Only the nearest neighbours are listed, so longer bonds may be left out.", "The remaining notes are on the crystal's structure and ground state.", "The gap in r²SCAN is typically 20 to 30% too narrow, by our tests."], "caution": "Some of these results are doubtful; see the notes after them.", "structure": {"cell": {"a": 3.263, "c": 9.421}, "sites": [["Mg", "2a", 0, 0, 0], ["C", "2c", "1/3", "2/3", 0.25], ["N", "4f", "1/3", "2/3", 0.1202]], "relaxed_in": "r²SCAN", "starting_structure": "a calculated one from the Alexandria database"}, "values": {"host_band_gap_eV": 4.97, "stable_charges": [1, 0], "further_charges_may_be_stable": true, "transition_levels": [{"charges": "+1/0", "above_valence_band_eV": 3.67, "below_conduction_band_eV": 1.3}]}, "ground_state": {"method": "r²SCAN", "program": "our DFT code", "energy_above_hull_meV_per_atom": 0, "magnetic_order": "none"}, "notes_on_the_results": {"notes": ["VASP then ran HSE06 on five of the defect's structures and on the perfect cell, with the atoms held. Those are the states that were stable in r²SCAN or might become so, and the hybrid hasn't tested any other charge. The valence-band top is the perfect cell's highest level, moved by r²SCAN's step from its k-point to the true top, and the gap of 5.0 eV is HSE06's by our DFT code.", "The study in r²SCAN has these doubts. A charge more negative than 0 would be unusual for this defect, and isn't counted. Whether a charge more negative than 0 is stable isn't known, since that turns on an energy that this method can't give. The hybrid ran only on its structures, so a level beside a charge of −1 isn't settled here either.", "As the Fermi level rises through the gap, the defect's charge seems to go from +1 to 0, then −1, then −2, then −3. (+1/0) lies 3.67 eV above the valence-band top and 1.30 eV below the conduction-band bottom. (0/−1) isn't settled, and came out 3.70 eV above the valence-band top and 1.27 eV below the conduction-band bottom. (−1/−2) isn't settled, and came out 4.49 eV above the valence-band top and 0.48 eV below the conduction-band bottom. (−2/−3) isn't settled, and came out 4.82 eV above the valence-band top and 0.15 eV below the conduction-band bottom.", "Counting from the valence-band top, the study from r²SCAN's energies, in the same gap, has (+1/0) at 3.62 eV; (0/−1) at 3.87 eV; (−1/−2) at 4.46 eV; (−2/−3) at 4.92 eV. Not all of that study's levels are settled.", "At a charge of +1, it has 3 C at 2.00 to 2.05 Å, 4 N at 2.05 to 2.33 Å and 3 Mg at 2.87 to 2.91 Å. At a charge of 0, with one unpaired electron and 49% of the atoms' spin on one C, it has 6 N at 1.99 to 2.41 Å and 3 C at 2.04 to 2.12 Å. At a charge of −1, it has 2 N at 1.91 Å and 2 C at 2.09 Å, and 2 C atoms have moved 0.7 to 0.8 Å off their sites. At a charge of −2, with one unpaired electron and 48% of the atoms' spin on two C, it has 2 N at 1.91 Å and 3 C at 2.14 to 2.23 Å, and 2 C atoms have moved 0.8 to 0.9 Å off their sites. At a charge of −3, it has 4 N at 2.04 Å and 2 C at 2.08 Å, and 4 C atoms have moved 0.7 to 0.8 Å off their sites.", "That near the conduction-band bottom, and at so high a charge, (−2/−3) may not lie in the gap at all, given the error of the correction for the cell's size. At a charge of −1 or −2 or −3 the defect has more electrons than its kind usually holds. The extra electrons may be trapped on the host's atoms beside it, and no run shows whether they would be lower if trapped far away.", "HSE06 often makes so wide a gap too narrow, by a few tenths of an eV or, in the widest, by over 2 eV, so levels may lie further from one edge or both than is given, and one just inside the true gap may be missed.", "Another form of this crystal is 1 meV per atom lower, so this one may be unstable to a distortion that this supercell can't hold."], "on_the_method": {"known_error": "This sort of defect wasn't checked systematically, but donors' levels deeper than 0.1 eV were 0.3 eV from measured ones on average, and anion vacancies' 0.5 eV."}}, "run_times": {"this_property": ["Our DFT code, r²SCAN single point (8 atoms, 147 k-points): 5 s on 4 vCPUs (AMD EPYC).", "Our DFT code, HSE06 single point (8 atoms, 72 k-points): 5 s on 16 vCPUs (Intel Xeon).", "Our DFT code, r²SCAN single point with band energies (8 atoms, 243 k-points, bands at 4 k-points): 3 s on 4 vCPUs (AMD EPYC).", "Our DFT code, r²SCAN DFPT Γ-point phonons, permittivity and Born charges with their ground state (8 atoms, 147 k-points, further k-points of its own for the field's response): 25 s on 4 vCPUs (AMD EPYC).", "pydefect, finite-size charge corrections, 17 runs: 2 to 4 s each on 4 vCPUs (AMD EPYC), summing to 41 s.", "Its runs, timed or not, include those on the perfect crystal, and the semilocal search for the defect's structures."]}}